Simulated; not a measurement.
{"material": "amorphous Ta₅₇Al₄₃ oxide", "nominal_atomic_percent": {"Al": 14.01, "O": 67.43, "Ta": 18.57}, "how_its_cells_were_made": "The learned potential PET-MAD-S 1.6 cooled 6 melts of about 98 atoms (starting temperature 3800 to 4300 K) at 85 to 94 K/ps, with its pressure corrected to DFT's, to 45% of their starting temperature, and then to 300 K in a few ps. VASP, in r²SCAN+rVV10 without spin, then relaxed each glass's atoms and volume at 0 K. Springs kept the hot anions from pairing. So fast a quench leaves more disorder than a real glass has, and the composition may really crystallise or unmix.", "cell": "Number 4 of 6. One cell's values scatter about the glass's.", "atoms_in_the_cell": {"Al": 14, "O": 66, "Ta": 18}, "structure": {"method": "A learned potential's quench, last relaxed in r²SCAN+rVV10 by our DFT code.", "cubic_cell_side_angstrom": 10.649, "positions_angstrom": {"Al": [[3.64, 6.49, 2.66], [6.69, 0.14, 1.81], [8.57, 4.08, 2.86], [2.54, 5.62, 5.22], [6.36, 7.43, 3.09], [4.27, 4.15, 1.09], [6.08, 8.93, 5.68], [2.84, 3.52, 8.99], [7.56, 1.27, 4.81], [3.24, 1.73, 3.09], [0.05, 4.45, 4.82], [2.05, 6.1, 10.64], [4.11, 9.46, 3.06], [0.84, 5.23, 7.77]], "O": [[10.03, 4.15, 7.86], [7.89, 8.15, 2.49], [5.93, 4.1, 0.49], [4.42, 4.27, 8.57], [0.41, 6.95, 8.23], [4.36, 9.59, 6.09], [7.55, 10.63, 3.35], [3.09, 0.95, 1.5], [2.1, 6.68, 3.74], [5.5, 9.5, 1.76], [2.8, 9.17, 8.29], [1.86, 4.08, 4.7], [10.56, 2.74, 5.51], [6.9, 5.37, 7.99], [0.94, 10.62, 9.98], [8.9, 4.79, 4.91], [5.2, 2.0, 7.08], [4.16, 3.24, 2.62], [5.26, 8.45, 4.08], [5.74, 7.84, 7.12], [8.53, 2.33, 3.71], [4.27, 10.0, 10.2], [2.31, 9.63, 3.6], [3.7, 2.55, 5.01], [0.25, 9.73, 7.52], [5.32, 6.71, 1.88], [10.42, 1.08, 1.66], [6.05, 4.21, 6.04], [7.7, 3.09, 8.96], [8.43, 3.29, 1.24], [3.07, 5.43, 1.33], [4.31, 0.44, 3.75], [6.47, 0.05, 5.74], [9.47, 9.08, 0.44], [0.63, 1.6, 7.47], [8.93, 5.75, 2.24], [1.74, 4.92, 9.36], [8.52, 8.64, 8.34], [7.81, 8.68, 5.27], [6.78, 6.49, 4.57], [1.62, 1.66, 3.87], [6.01, 2.08, 4.54], [6.05, 7.76, 9.89], [10.38, 8.27, 2.86], [2.13, 8.28, 5.91], [2.73, 0.78, 6.46], [5.56, 2.04, 9.49], [2.88, 1.56, 8.99], [8.48, 6.65, 10.23], [9.87, 0.17, 4.33], [0.72, 5.72, 5.97], [3.37, 3.13, 0.02], [0.54, 6.69, 0.68], [7.88, 0.66, 0.56], [3.38, 8.18, 1.95], [5.7, 1.51, 1.23], [4.14, 5.47, 4.16], [8.19, 1.95, 6.41], [10.23, 8.38, 5.29], [6.76, 4.27, 3.23], [2.11, 3.71, 7.29], [10.43, 3.77, 3.13], [3.29, 7.27, 10.08], [3.34, 6.24, 6.7], [9.4, 1.21, 9.17], [8.59, 6.7, 6.94]], "Ta": [[1.71, 0.1, 8.26], [5.27, 3.83, 4.16], [7.09, 2.66, 0.17], [8.86, 9.2, 3.88], [10.38, 1.82, 3.4], [7.51, 5.54, 5.9], [1.84, 2.46, 5.88], [10.03, 8.1, 7.24], [4.08, 1.23, 10.6], [7.41, 7.11, 8.76], [1.27, 8.31, 4.21], [9.48, 2.39, 7.66], [4.57, 8.28, 0.34], [9.5, 7.16, 1.22], [4.68, 0.87, 5.68], [9.79, 0.19, 0.1], [5.93, 3.45, 8.03], [3.69, 8.05, 7.06]]}}, "density": {"method": "The volume that VASP's r²SCAN+rVV10 gave after the learned potential's quench.", "known_error": "It was 4% from the measured density (root mean square) in 45 oxide glasses and dense films.", "g_per_cm3": 6.45}, "thermal_conductivity": {"method": "Calculated by the harmonic theory of Allen and Feldman, in r²SCAN+rVV10 without spin, by our plane-wave PAW DFT code. That relaxed the cell's atoms again at its volume, to 0.003 eV/Å, and found its force constants by perturbation theory, at 500 eV and Γ. They were interpolated to 4×4×4 wavevectors, with the long-ranged forces of the Born charges. A mode's diffusivity sums its couplings to the others by the heat flux, and we gave that sum's delta function a Gaussian's standard deviation of 1.3 meV, which is four spacings of the lower half of the modes. The modes have Bose–Einstein statistics, and the structure is frozen at every temperature. Anharmonicity, the long free paths of sound waves, any electrons' heat and a film's interfaces are left out.", "known_error": "It usually reads low, and it failed its check on films. For about 55 bulk oxide glasses at room temperature, it gave a median 0.8 of the measured value, and 0.65 to 1.1 for eight in ten. About a quarter of those were measured as diffusivities, which we multiplied by our own heat capacities. For 19 oxide and nitride films the median was 0.8 too, but that range was 0.5 to 1.6, and it predicted the changes between one laboratory's films no better than assuming none. In–Zn and In–Ga–Zn oxides read 0.45 to 0.75, and no oxide of Hf or Zr could be checked. Other temperatures are nearly unchecked, and the cold values can be much lower still, as Si₃N₄'s was at 100 K.", "at_300_k_w_per_m_k": 0.816, "along_x_y_and_z_at_300_k_w_per_m_k": [0.814, 0.813, 0.821], "by_temperature_w_per_m_k": {"100 K": 0.362, "150 K": 0.524, "200 K": 0.65, "250 K": 0.744, "300 K": 0.816, "400 K": 0.91, "500 K": 0.966, "600 K": 1.0}}, "dielectric_response": {"method": "Perturbation theory in r²SCAN+rVV10 by our DFT code, on a shifted 2×2×2 mesh, with the ions' part from the harmonic modes at Γ. One soft mode can dominate that part in a cell.", "known_error": "These weren't themselves checked against measurements. In 356 oxide cells both constants were a median 2% above those of a method in VASP, whose static constant erred by about 25% against measured oxides. That one was 1.6 to 1.8 times too high for five of nine films with much La or Zr, and only 0.4 to 0.6 of the four highest measured constants, those of Nb₂O₅, SrTa₂O₆, LaLuO₃ and a bismuth borate.", "electronic_dielectric_constant": 3.84, "static_dielectric_constant": 15.7, "mean_born_charges_e": {"Al": 3.18, "O": -2.24, "Ta": 5.75}}, "run_times": ["r²SCAN+rVV10 relaxation, perturbation theory with a field and Allen–Feldman sums in our DFT code (98 atoms): 462 s on 16 vCPUs (AMD EPYC)."]}